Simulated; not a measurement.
{"formula": "V4Mn3Ni", "space_group": "Pmmm", "property": "orbital make-up of the electronic states", "method": {"name": "r²SCAN, with Löwdin's projections of the states", "program": "our DFT code", "known_error": "In our tests on 61 crystals, our DFT code and VASP agreed within 0.05 eV on a centre and 1 point on a share nine times in ten, but another choice of orbitals often changes a share by 10 to 60% of itself, and typically moves a centre by 0.1 eV, or by 0.3 for an early metal's d and 0.7 for a metal's p."}, "notes": ["Our DFT code projects the states on free atoms' orbitals, made orthogonal by Löwdin's method, and our own script averages over energy, so counts and shares are approximate.", "A shell's centre is the mean energy of the middle 80% of its filled states, over all its element's atoms, and its marks are the means around their 10% and 90% points. Its count includes its share of the bonds, so a formally empty shell has one too.", "Energies are from the Fermi level, and states are counted down to −12 eV, or −17 for V 3d. A shell may have gaps between its marks, so its centre is a mean and needn't be a level. Weight in a distant band can pull a mark far out, and the centre too.", "Densities of states are of both spins, and are converged to about 5%, except beside narrow peaks and in dips. Those at the Fermi level are averaged over about 0.1 eV, so beside a steep edge they take in its tail.", "The rest of the states lies in shells that aren't named, such as most elements' outer s, or in no orbital, as between the atoms. Most metals' empty p shells aren't projected on, so their neighbours' counts and shares take in part of that weight.", "The remaining notes are on the crystal's structure and ground state.", "r²SCAN can give a metal moments that are too large, or that the real one lacks, and can choose the wrong order.", "r²SCAN's large moments on V made several metals' volumes over 5% too large in our tests."], "values": {"filled_shells": {"V 3d": {"electrons_per_atom": 3.9, "centre_eV": -2.06, "lower_mark_eV": -3.9, "upper_mark_eV": -0.6}, "Mn 3d": {"electrons_per_atom": 5.8, "centre_eV": -2.58, "lower_mark_eV": -3.8, "upper_mark_eV": -1.1}, "Ni 3d": {"electrons_per_atom": 8.8, "centre_eV": -2.66, "lower_mark_eV": -3.9, "upper_mark_eV": -1.3}}, "states_at_the_fermi_level_per_eV_per_atom": 0.69, "mean_states_per_eV_per_atom_in_ranges_from_the_fermi_level": {"−1.5 to 0 eV": 0.96, "−0.3 to 0 eV": 0.64, "0 to 0.3 eV": 0.71, "0 to 1.5 eV": 0.95}, "shares_at_the_fermi_level_percent": {"V 3d": 47, "Mn 3d": 24, "Ni 3d": 11, "the rest": 18}, "states_at_the_fermi_level_per_eV_per_atom_of_its_element": {"V 3d": 0.65, "Mn 3d": 0.43, "Ni 3d": 0.59}}, "structure": {"cell": {"a": 2.997, "b": 4.164, "c": 8.325}, "sites": [["V", "1a", 0, 0, 0], ["V", "1c", 0, 0, 0.5], ["V", "2r", 0, 0.5, 0.2545], ["Mn", "1f", 0.5, 0.5, 0], ["Mn", "2s", 0.5, 0, 0.2534], ["Ni", "1h", 0.5, 0.5, 0.5]], "relaxed_in": "r²SCAN", "starting_structure": "a calculated one from the Alexandria database"}, "ground_state": {"method": "r²SCAN", "program": "our DFT code", "energy_above_hull_meV_per_atom": 56, "magnetic_order": "ferrimagnetic"}, "notes_on_the_results": {"notes": ["Within 1.5 eV of the Fermi level the density of states, per eV and atom and averaged over about 0.1 eV, is highest (1.60) at the upper end of that range. Within 1.5 eV of the Fermi level it is lowest (0.57) at −0.30 eV."]}, "run_times": {"this_property": ["Our DFT code, r²SCAN single point with density of states (8 atoms, 540 k-points, 2,816-point k-mesh for the density of states, spin-polarised): 81 s on 16 vCPUs (Intel Xeon)."]}}